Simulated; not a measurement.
{"formula": "Mg16Al13", "space_group": "R3m", "property": "plasma frequency and Fermi velocity", "method": {"name": "r²SCAN", "program": "The DFT code and BoltzTraP2 26.3.1", "known_error": "In our tests on 28 metals, its plasma frequencies missed the measured ones by 13% in the median and were mostly too high, most of all in the magnets Fe and FeSn, at 1.7 and 2.6 times the measured."}, "notes": ["BoltzTraP2 interpolated the bands from 6181 irreducible k-points. The sums over the Fermi surface are at 300 K, without spin–orbit coupling. The plasma frequency is Drude's, unscreened. All electrons are taken to have one mean free path λ, which isn't calculated. Correlations that make electrons heavier are left out."], "values": {"plasma_frequency_eV": 4.15, "rms_fermi_velocity_1e5_m_per_s": 6.37, "resistivity_times_mean_free_path_1e-16_ohm_m2": 20.1, "lowest_plasma_frequency_eV": 3.81, "highest_plasma_frequency_eV": 4.31, "resistivity_times_mean_free_path_along_best_axis_1e-16_ohm_m2": 19.0, "resistivity_times_mean_free_path_along_worst_axis_1e-16_ohm_m2": 22.8}, "structure": {"cell": {"a": 14.668, "c": 9.147}, "sites": [["Mg", "3a", 0, 0, 0], ["Mg", "9b", 0.1001, 0.8999, 0.4964], ["Mg", "9b", 0.1163, 0.8837, 0.8881], ["Mg", "9b", 0.2011, 0.7989, 0.1176], ["Mg", "18c", 0.0396, 0.3603, 0.3636], ["Al", "3a", 0, 0, 0.3168], ["Al", "9b", 0.209, 0.791, 0.6086], ["Al", "9b", 0.2707, 0.7293, 0.3722], ["Al", "18c", 0.0009, 0.1839, 0.1857]], "relaxed_in": "r²SCAN", "starting_structure": "a calculated one from the Alexandria database"}, "ground_state": {"method": "r²SCAN", "program": "dft", "energy_above_hull_meV_per_atom": 12, "magnetic_order": "none"}, "notes_on_the_results": {"notes": ["The plasma frequency is 4.31 eV in the ab plane and 3.81 along c, with a root mean square of 4.15. On their own k-mesh, these sums have 0.32 states per eV and atom at the Fermi level.", "The resistivity times λ is 19.0 × 10⁻¹⁶ Ω m² in the ab plane and 22.8 along c, with a harmonic mean of 20.1.", "The remaining notes are on the crystal's structure and ground state.", "Another structure of this formula, one from the Materials Project in space group Cm, lies 6 meV per atom below the crystal."]}, "run_times": {"this_property": ["r²SCAN single point with band energies, 18 runs (29 atoms, 5×5×5 k-mesh): from 30 s (bands at 19 k-points) to 7.6 min (bands at 1,236 k-points) on 16 vCPUs, summing to 59 min.", "BoltzTraP2, band interpolation and Boltzmann transport, 6 runs (29 atoms, 9 bands): from 4 s (19 irreducible k-points) to 29 s (2,255 irreducible k-points) on 4 vCPUs (AMD EPYC), summing to 59 s.", "BoltzTraP2, band interpolation and Boltzmann transport (29 atoms, 9 bands, 6,181 irreducible k-points): 2.7 min on 32 vCPUs (AMD EPYC).", "Together these used 17 vCPU-hours."]}}